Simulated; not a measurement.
{"formula": "RbKNaBr3", "space_group": "P2_1/m", "property": "relaxed structure and formation energy", "method": {"name": "r²SCAN+rVV10", "program": "dft"}, "notes": ["DFT took every step of the relaxation. No distortion of lower symmetry was looked for, except any that an order of spins or orbitals brings, so the crystal may be unstable against one.", "The hull is built from a list of measured and predicted phases of these elements, in the same method. Most of those were relaxed by a learned potential and then loosely by DFT, which in a few left the potential's cell as it was.", "A label such as Br1 counts that element's sites, in the structure's order.", "The formation energy is relative to bcc Rb, bcc K, bcc Na and solid Br₂.", "Our list of phases has no other structure of this formula, so none was compared.", "The gap of a halide in r²SCAN+rVV10 is typically 25 to 35% too narrow, by our tests."], "caution": "Some of these results are doubtful; see the notes after them.", "values": {"formation_energy_eV_per_atom": -1.892, "energy_above_hull_meV_per_atom": 30, "cohesive_energy_eV_per_atom": 3.11, "band_gap_eV": 4.46, "gap_is_direct": true, "least_direct_gap_eV": 4.46, "density_g_per_cm3": 3.16, "volume_Å3_per_atom": 33.96, "magnetic_order": "none", "dimensions_of_bonding": 3, "is_polar": false, "nearest_neighbours_Å": {"Na–Br": 2.87, "K–Br": 3.25, "Rb–Br": 3.43}, "neighbours": {"Rb": "7 Br (2 at 3.43, 2 at 3.47 and 3 at 3.52 Å)", "K": "6 Br at 3.25 to 3.28 Å [KBr₆ trigonal prism]", "Na": "5 Br (3 at 2.87, 1 at 2.94 and 1 at 3.01 Å) [distorted NaBr₅ trigonal bipyramid]", "Br1": "1 Na at 2.87 Å, 3 K (1 at 3.25 and 2 at 3.28 Å) and 2 Rb at 3.47 Å", "Br2": "1 Na at 2.94 Å, 3 K (1 at 3.26 and 2 at 3.27 Å) and 2 Rb at 3.43 Å", "Br3": "3 Na (2 at 2.87 and 1 at 3.01 Å) and 3 Rb at 3.52 Å"}, "lowest_mixture_of_other_formulas": [{"formula": "KBr", "space_group": "Fm-3m", "share_of_atoms": 0.333, "formation_energy_eV_per_atom": -1.979, "structure_is_from": "the Materials Project"}, {"formula": "NaBr", "space_group": "Fm-3m", "share_of_atoms": 0.333, "formation_energy_eV_per_atom": -1.8, "structure_is_from": "the Materials Project"}, {"formula": "RbBr", "space_group": "Pm-3m", "share_of_atoms": 0.333, "formation_energy_eV_per_atom": -1.985, "structure_is_from": "the Materials Project"}], "energy_above_that_mixture_meV_per_atom": 30}, "structure": {"cell": {"a": 7.956, "b": 4.498, "c": 11.653, "beta": 102.25}, "sites": [["Rb", "2e", 0.3484, 0.25, 0.3163], ["K", "2e", 0.7622, 0.25, 0.0523], ["Na", "2e", 0.1265, 0.25, 0.64], ["Br", "2e", -0.0474, 0.25, 0.8318], ["Br", "2e", 0.4417, 0.25, 0.8252], ["Br", "2e", 0.7727, 0.25, 0.4832]], "relaxed_in": "r²SCAN+rVV10", "before_relaxation": {"source": "a calculated one from the Alexandria database", "space_group": "P2_1/m", "cell": {"a": 9.655, "b": 4.843, "c": 10.82, "beta": 100.61}, "sites": [["Rb", "2e", 0.1825, 0.25, 0.1927], ["K", "2e", 0.6554, 0.25, 0.1482], ["Na", "2e", 0.1047, 0.25, 0.6011], ["Br", "2e", 0.0985, 0.25, 0.8572], ["Br", "2e", 0.5714, 0.25, 0.8404], ["Br", "2e", 0.8079, 0.25, 0.4925]]}}, "notes_on_the_results": {"notes": ["The crystal's relaxation moved far from the starting structure.", "Through its 5 Br, Na shares edges with 2 Na, and corners with 2 Na (Na–Br–Na 103°). That count leaves out Rb and K.", "Started from a learned potential's guess instead, DFT relaxes the crystal into another form, which isn't clearly lower.", "The RbBr in the mixture lies 3 meV per atom below its usual form, which is in space group Fm-3m (COD 9009737).", "No moments survive from a start with parallel spins.", "The band gap is direct, at Γ."], "on_the_method": {"known_error": "On compounds with a large volume per atom in our tests, it missed measured formation enthalpies by 0.06 eV per atom and volumes by 1.7% on average. Its competing phases and elements may have used any of our builds. Put on one zero, their energies agreed within 0.13 meV per atom in nine of ten, but about one magnetic run in fifty ended in another state."}}, "run_times": {"relaxation_and_ground_state": ["The learned potential PET-MAD, first guess at the structure, which DFT may not use (12 atoms): 15 s on 4 vCPUs (Intel Xeon).", "r²SCAN+rVV10 single point, 2 runs (12 atoms, 24 k-points, spin-polarised): 24 to 28 s each on 4 vCPUs (Intel Xeon).", "r²SCAN+rVV10 single point, 2 runs (12 atoms): 3 s (96 k-points) and 3 s (100 k-points) on 16 vCPUs (AMD EPYC).", "r²SCAN+rVV10 relaxation, 4 runs (12 atoms): from 4 s (24 k-points, 3 steps) to 14 s (24 k-points, 10 steps) on 16 vCPUs, summing to 30 s.", "r²SCAN+rVV10 relaxation (12 atoms, 12 k-points, 11 steps): 38 s on 4 vCPUs (Intel Xeon).", "r²SCAN+rVV10 single point with band energies (12 atoms, 24 k-points, bands at 68 k-points): 6 s on 16 vCPUs (AMD EPYC).", "r²SCAN+rVV10 single point with band energies (12 atoms, 24 k-points, bands at 5 k-points): 16 s on 4 vCPUs (Intel Xeon).", "Together these used 19 vCPU-minutes."]}}